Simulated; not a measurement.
{"formula": "NbI5", "space_group": "P-1", "property": "the gap and the moments in a hybrid functional", "method": {"name": "a hybrid functional, starting from the crystal as relaxed in r²SCAN+rVV10", "program": "dft", "settings": {"hybrid": "r2SCAN0"}, "run_in": "r²SCAN0", "as_run": ["The DFT code calculated the crystal as relaxed in r²SCAN+rVV10, with no atom moved, in r²SCAN0, which has 25% exact exchange at every range, with the rest of exchange and correlation from r²SCAN."], "in_general": "Bands and any moments are made self-consistent in the hybrid from the ground state's magnetic order, with atoms held and without spin–orbit coupling. The less a crystal screens, the more exact exchange it needs. In our tests against 125 nonmagnetic solids' measured gaps, HSE06 was mostly nearer where PBE0 gave under 5 eV, which averaged 0.5 too wide. PBE0 was nearer above. Beyond 6.5 eV both fell short. The DFT code gives the levels and the moments, and our own scripts find the band edges among them.", "caveats": ["Spin–orbit coupling, which is left out, may narrow this gap. In our tests on 207 iodides, pooled over methods from PBE and r²SCAN to hybrids and G₀W₀, it took 0.2 eV off the gap in the median, and up to 0.5."]}, "notes": ["The DFT code calculated the crystal as relaxed in r²SCAN+rVV10, with no atom moved, in r²SCAN0, which has 25% exact exchange at every range, with the rest of exchange and correlation from r²SCAN."], "structure": {"cell": {"a": 7.031, "b": 7.623, "c": 10.353, "alpha": 108.98, "beta": 90.95, "gamma": 116.28}, "sites": [["Nb", "2i", 0.1069, 0.2231, 0.2236], ["I", "2i", 0.0759, 0.8129, 0.558], ["I", "2i", 0.1272, 0.6113, 0.85], ["I", "2i", 0.2479, 0.1897, 0.9542], ["I", "2i", 0.3167, 0.0052, 0.2507], ["I", "2i", 0.4606, 0.592, 0.3369]], "relaxed_in": "r²SCAN+rVV10", "starting_structure": "a measured one from the Crystallography Open Database"}, "values": {"band_gap_by_r²SCAN0_in_eV": 2.09}, "notes_on_the_results": {"notes": ["Band gap (r²SCAN0): 2.09 eV, indirect, from Γ to a point near k = (0.33, 0.14, −0.34). The least direct gap is 2.21 eV, at Γ. Spin–orbit coupling, which is left out, may narrow this gap. In our tests on 207 iodides, pooled over methods from PBE and r²SCAN to hybrids and G₀W₀, it took 0.2 eV off the gap in the median, and up to 0.5. r²SCAN+rVV10's own gap is 0.87 eV, and its least direct gap is 0.98 eV. Here k is in the reciprocal axes of the conventional cell."]}, "run_times": {"this_calculation": ["r²SCAN0 single point (12 atoms, 40 k-points): 37 s on 32 vCPUs (AMD EPYC).", "r²SCAN0 single point with band energies (12 atoms, 40 k-points, bands at 8 k-points): 83 s on 32 vCPUs (Intel Xeon).", "Together these used 64 vCPU-minutes."]}}